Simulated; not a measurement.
{"formula": "Rb2NaAlCl6", "space_group": "Fm-3m", "property": "band gap", "method": {"name": "HSE06, without phonons or spin–orbit coupling, but for the values that name the coupling", "program": "dft"}, "values": {"band_gap_eV": 5.71, "gap_type": "direct", "valence_top_at": "Γ", "conduction_bottom_at": "Γ", "least_direct_gap_eV": 5.71, "band_gap_with_spin_orbit_eV": 5.69}, "structure": {"cell": {"a": 10.018}, "sites": [["Rb", "8c", 0.25, 0.25, 0.25], ["Na", "4a", 0, 0, 0], ["Al", "4b", 0.5, 0.5, 0.5], ["Cl", "24e", 0.2679, 0, 0]], "relaxed_in": "r²SCAN+rVV10", "starting_structure": "a calculated one from the Materials Project"}, "ground_state": {"method": "r²SCAN+rVV10", "program": "dft", "energy_above_hull_meV_per_atom": 0, "band_gap_eV": 5.02, "magnetic_order": "none"}, "notes_on_the_results": {"notes": ["The gap with spin–orbit coupling is HSE06's, less the 0.02 eV that the coupling takes from the gap in r²SCAN on this structure."], "on_the_method": {"known_error": "In our tests on ten ionic halides to which it gave 4 to 6 eV, HSE06 was 1.1 to 2.6 eV narrower than the measured band gap."}}, "run_times": {"this_property": ["HSE06 single point with band energies (10 atoms, 3×3×3 k-mesh, bands at 3 k-points): 7 s on 16 vCPUs (AMD EPYC).", "r²SCAN single point, 2 runs (10 atoms): 5 s (4×4×4 k-mesh) and 7 s (6×6×6 k-mesh) on 4 vCPUs (AMD EPYC).", "r²SCAN single point with band energies, 2 runs (10 atoms, 4×4×4 k-mesh): 4 s (bands at 2 k-points) and 9 s (bands at 20 k-points) on 4 vCPUs (AMD EPYC).", "r²SCAN+SOC single point with band energies (10 atoms, 4×4×4 k-mesh, with a search for the band edges over many further k-points): 3 s on 16 vCPUs (Intel Xeon).", "Together these used 4.3 vCPU-minutes.", "Of these, the runs added for a study of the band edges with spin–orbit coupling (methods run: r²SCAN, r²SCAN+SOC) used 2.5 vCPU-minutes.", "A calculation may also rest on runs that weren't added for it."]}}